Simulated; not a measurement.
{"step": "(EtCp)* + O* → cyclo[C(CHCH3)CHCHCHCH]* + OH*", "abbreviations": {"EtCp": "ethylcyclopentadienyl, C7H9"}, "face": "Mo(110)", "about": "Part of a network of reactions for the thermal atomic layer deposition of Mo on itself. The slab was cut from the crystal at rev-vdW-DF2's lattice (a = 3.149 Å), and is 6.7 Å thick, with its lowest 50% of atoms held. In rev-vdW-DF2's tests of this slab with Cl, CO and an adatom, a finer k-mesh than the energies' moved an energy of adsorption by up to 0.03 eV (1.5%), a wider cell (where the site was the same) by 0.02 eV (0.8%), and more held layers by 0.02 eV (0.9%), where the percentages are of those energies' mean size. ", "method": "Plane-wave PAW DFT in our DFT code. rev-vdW-DF2 made the structures and vibrations, from starts that learned potentials proposed, and r²SCAN+rVV10, optB88-vdW and RPBE are single points on those structures. optB88-vdW is close kin to rev-vdW-DF2, so their agreement shows little, and RPBE has no dispersion, so it binds large fragments too weakly. A star marks what is adsorbed. Each fragment is alone in its cell on a clean face, where a film that grows is crowded and rough. Energies are electronic, with no zero-point energy unless they say so. The slab is Mo64, with its lowest 32 atoms held, in a cell of 1.12 nm² by 25 Å, with a dipole correction. Its k-mesh is 2×2 shifted for structures and 3×3 for energies, which are extrapolated from a Gaussian smearing of 0.2 eV. Each energy had a search for lower electronic states. rev-vdW-DF2's also tested for a magnet, and the other methods have spin only where it found one. Wavenumbers are with the slab held still, so by the reduced mass the stretch of a bond to one of its atoms is too low, by up to about half where that atom is much the lighter. Reactants and products are each at their lowest found, and apart, from runs that aren't among those timed here. Atoms count as bonded within 1.22 times the sum of their covalent radii plus 0.1 Å, and hollows of different stacking aren't told apart.", "search": "The learned potential PET-MAD began 18 scans and 40 guesses with the bonds half made, and refined the lowest, which it also tried at 24 other places. Another learned potential climbed from 32 copies of the lowest tops. DFT tried 4 of the lowest paths, and a lower one may exist. Moves between sites and conformers are taken to be faster than the step. One calculator jumped between all these structures, which is the likely cause of any warning on its trajectory's energy.", "known_errors": ["Against 15 barriers of small molecules on Ru, Rh, Ir and NiAl, derived from measurements (three are those of functionals that match molecular beams, one of them RPBE), the mean absolute error was 0.41 eV (46% of the mean size) in rev-vdW-DF2, 0.50 (55%) in r²SCAN+rVV10, 0.35 (39%) in optB88-vdW and 0.16 (18%) in RPBE. On average rev-vdW-DF2 put the 7 from the gas 0.56 eV (77%) too low, the 5 splittings on the surface 0.29 eV (31%) too low and the 3 recombinations 0.28 eV (22%) too high. In rev-vdW-DF2, 29 differences between them of over 0.2 eV (0.87 on average) were 58% off, and 86% had the right sign. So rev-vdW-DF2 missed our pass mark (0.2 eV and 25%, with differences under 50% off and 85% right in sign). RPBE met it. Trends between faces are barely tested. No measured case had a halogen, a precursor or a large ligand, or was on Mo or a silicide.", "A random 162 steps were searched again on PET-MAD alone, about three times as hard and from another seed. In rev-vdW-DF2 its top was over 0.1 eV lower (about 14% of a typical barrier) in 24, and that much higher in 11. Only 10 of the lower ones were converged saddles that lead to the products, and those were at most 0.5 eV lower.", "As a test of the program alone, VASP made r²SCAN+rVV10 single points on the same structures for 1099 steps of smaller fragments without spin. Its barriers differed from our DFT code's by a mean 0.004 eV (0.6% of their mean size), and by at most 0.03."], "outcome": "The top is a saddle that was converged on DFT's forces, with a negative curvature along its mode. DFT relaxations from its two sides gave the structures before and after it. Those could stop at 0.05 eV/Å, so either may be a shelf and no true minimum.", "top_above_the_reactants_eV": {"rev-vdW-DF2": 1.12, "r²SCAN+rVV10": 1.13, "optB88-vdW": 1.19, "RPBE": 1.41, "range": "0.29 eV, 24% of their mean size (0.07 eV without RPBE)"}, "reaction_energy_eV": {"rev-vdW-DF2": 0.46, "r²SCAN+rVV10": 0.39, "optB88-vdW": 0.54, "RPBE": 0.85, "range": "0.46 eV, 82% of their mean size (0.15 eV without RPBE)", "signs": "agree"}, "rates": {"about": "By transition-state theory, at kT/h over the highest in free energy of the top and the two sides, with no tunnelling, diffusion or count of equivalent paths. Where two fragments meet, a constant is per site, and is to be multiplied by both coverages. The adsorbate's atoms vibrate harmonically on a rigid slab, with imaginary modes and those under 50 cm⁻¹ raised to that, which understates the entropy of what is loosely bound.", "°C": [200, 300, 400], "forward": {"rev-vdW-DF2_zero_point_change_to_the_top_eV": -0.18, "rev-vdW-DF2_prefactor_over_the_top_at_300_°C_per_s": "2.6e+12", "log10_rate_constant_per_s": {"rev-vdW-DF2": [2.3, 4.1, 5.4], "r²SCAN+rVV10": [2.2, 4.1, 5.4], "optB88-vdW": [1.5, 3.5, 4.9], "RPBE": [-0.8, 1.5, 3.2], "range": [3.1, 2.6, 2.2], "range_without_RPBE": [0.8, 0.6, 0.5]}}, "backward": {"rev-vdW-DF2_zero_point_change_to_the_top_eV": -0.12, "rev-vdW-DF2_prefactor_over_the_top_at_300_°C_per_s": "7.6e+12", "log10_rate_constant_per_s": {"rev-vdW-DF2": [7.1, 8.1, 8.9], "r²SCAN+rVV10": [6.2, 7.4, 8.2], "optB88-vdW": [7.2, 8.2, 8.9], "RPBE": [8.1, 9.0, 9.6], "range": [1.9, 1.6, 1.4], "range_without_RPBE": [1.0, 0.8, 0.7]}}}, "in_rev-vdW-DF2": {"apart": {"(EtCp)*": "C to 1 Mo; C to 2 Mo (×4)", "O*": "O to 3 Mo", "cyclo[C(CHCH3)CHCHCHCH]*": "C to 2 Mo (×4); C to 1 Mo (×2)", "OH*": "O to 3 Mo"}, "along_the_path": {"before": {"eV_against_the_top_on_the_structures_mesh": -1.12, "parting_C5–H7_Å": 1.11, "forming_H7–O17_Å": 2.35, "bonded": "C to 2 Mo (×4); C to 1 Mo; O to 3 Mo"}, "top": {"eV_against_the_top_on_the_structures_mesh": 0.0, "parting_C5–H7_Å": 1.59, "forming_H7–O17_Å": 1.18, "bonded": "C to 1 Mo (×3); C to 2 Mo (×3); O to 3 Mo"}, "after": {"eV_against_the_top_on_the_structures_mesh": -0.47, "parting_C5–H7_Å": 2.96, "forming_H7–O17_Å": 0.97, "bonded": "C to 1 Mo (×3); C to 2 Mo (×3); O to 3 Mo"}}, "at_the_top": {"bonds_to_the_slab_Å": {"C5–Mo(s)": [2.49], "C8–Mo(s)": [2.33], "C9–Mo(s)": [2.31, 2.65], "C11–Mo(s)": [2.39, 2.46], "C13–Mo(s)": [2.43, 2.47], "C15–Mo(s)": [2.29], "O17–Mo(s)": [2.12, 2.15, 2.2]}, "own_bonds_Å": {"C1–C5": 1.52, "C5–C8": 1.45, "C8–C9": 1.46, "C9–C11": 1.49, "C11–C13": 1.49, "C8–C15": 1.45, "C13–C15": 1.46, "H7–O17": 1.18}, "bader_charge_e": -1.86, "bader_charges_e": {"C1": 0.02, "C5": -0.25, "C8": -0.14, "C9": -0.24, "C11": -0.28, "C13": -0.26, "C15": -0.19, "O17": -1.16}, "work_function_eV": {"clean": 4.84, "with_it": 4.02}, "d_band_centre_of_the_bonded_atoms_when_clean_eV": -0.21, "largest_move_of_a_slab_atom_Å": 0.23, "wavenumbers_cm-1": "1153i 67 115 129 165 208 224 258 270 286 317 354 416 442 470 554 568 597 668 720 758 774 796 858 876 907 937 943 970 1013 1028 1038 1145 1187 1223 1234 1264 1273 1338 1357 1406 1416 1443 2893 2937 2951 2998 3040 3049 3056 3106", "structure_Å": "C1 0.00 0.00 3.27; H2 -0.93 0.59 3.33; H3 -0.24 -0.92 2.71; H4 0.28 -0.29 4.29; C5 1.13 0.78 2.61; H6 1.37 1.71 3.15; H7 0.25 1.78 1.72; C8 2.35 0.05 2.33; C9 3.63 0.72 2.13; H10 3.82 1.67 2.64; C11 4.69 -0.32 2.05; H12 5.62 -0.16 2.61; C13 3.99 -1.63 2.14; H14 4.47 -2.50 2.58; C15 2.57 -1.39 2.34; H16 1.91 -2.10 2.83; O17 -0.57 2.54 1.35; Mo(s) 1.80 0.83 0.21; Mo(s) 4.49 0.87 -0.01; Mo(s) 5.35 -1.68 0.12; Mo(s) 2.62 -1.75 0.09; Mo(s) 0.88 3.44 0.04; Mo(s) -0.98 0.84 0.01; Mo(s) -1.96 3.48 0.06"}}, "run_times": ["a search for a fragment's poses with the learned potential PET-MAD (80 atoms): 441 s on 16 vCPUs (AMD EPYC).", "a search for a step's saddles with the learned potential PET-MAD (81 atoms): 1,557 s on 16 vCPUs (Intel Xeon).", "rev-vdW-DF2 search for a saddle and its ends in our DFT code, with the learned potential PET-MAD choosing the steps, 2 runs (81 atoms): 701 to 1,220 s each on 16 vCPUs (AMD EPYC, Intel Xeon).", "rev-vdW-DF2 relaxation of a slab in our DFT code (64 atoms): 29 s on 16 vCPUs (AMD EPYC).", "rev-vdW-DF2 single point on a slab in our DFT code, with a search for lower electronic states, 3 runs (64 to 81 atoms): 20 to 772 s each on 16 vCPUs (AMD EPYC, Intel Xeon).", "r²SCAN+rVV10 single point on a slab in our DFT code, with a search for lower electronic states, 2 runs (64 to 81 atoms): 157 to 166 s each on 16 vCPUs (AMD EPYC).", "optB88-vdW single point on a slab in our DFT code, with a search for lower electronic states, 2 runs (64 to 81 atoms): 41 to 54 s each on 16 vCPUs (AMD EPYC).", "RPBE single point on a slab in our DFT code, with a search for lower electronic states, 2 runs (64 to 81 atoms): 45 to 70 s each on 16 vCPUs (AMD EPYC, Intel Xeon).", "searches for saddles and their ends with a learned potential, and not DFT (81 atoms): 16 s on one shared H100.", "rev-vdW-DF2 force constants of an adsorbate by finite differences in our DFT code, 3 runs (81 atoms): 619 to 900 s each on 16 vCPUs (AMD EPYC)."]}